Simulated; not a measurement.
{"formula": "CaZn2N2", "space_group": "P-3m1", "property": "relaxed structure and ground state", "method": {"name": "r²SCANh", "program": "dft", "in_general": "The crystal is relaxed with density functional theory in a plane-wave PAW code, using r²SCANh, a hybrid of r²SCAN with a tenth of exact exchange, with spin. DFT starts from a learned potential's guess (PET-MAD or PET-OMat) where that lies near the starting structure, and from the starting structure too where the guess goes far. A few collinear magnetic orders are tried wherever a moment survives, and the relaxation keeps the starting symmetry unless such an order lowers it. All this is at 0 K, for perfectly ordered crystals, without zero-point energy, spin–orbit coupling, a Hubbard U or long-range dispersion forces. Here r²SCAN relaxes each crystal first and searches its magnetic orders. r²SCANh then relaxes it again on a coarser k-mesh, and its energy is corrected to the usual mesh by the change that r²SCAN shows between the two. That leaves an error of about 2 meV per atom in an insulator, and up to 20 in a metal. Where both functionals give a crystal no moments and a gap of over 0.15 eV, and r²SCAN shows that the coarser mesh displaces its structure, that is corrected in the same way."}, "values": {"volume_Å3_per_atom": 12.21, "density_g_per_cm3": 5.41, "formation_energy_eV_per_atom": -0.546, "band_gap_eV": 1.81, "least_direct_gap_eV": 1.81, "magnetic_order": "none"}, "structure": {"cell": {"a": 3.438, "c": 5.966}, "sites": [["Ca", "1a", 0, 0, 0], ["Zn", "2d", "1/3", "2/3", 0.3619], ["N", "2d", "1/3", "2/3", 0.7381]], "relaxed_in": "r²SCANh", "starting_structure": "a calculated one from the Materials Project", "before_relaxation": {"space_group": "P-3m1", "cell": {"a": 3.446, "c": 5.99}, "sites": [["Ca", "1a", 0, 0, 0], ["Zn", "2d", "1/3", "2/3", 0.362], ["N", "2d", "1/3", "2/3", 0.7384]]}}, "notes_on_the_results": {"notes": ["Relaxed CaZn₂N₂: space group P-3m1, 5 atoms in the primitive cell, 12.21 Å³ per atom, 5.41 g/cm³", "Neighbours: Ca has 6 N at 2.53 Å and 6 Zn at 2.93 Å [CaN₆ octahedron, angles 86 to 94°]. Zn has 4 N (3 at 2.07 and 1 at 2.24 Å), 3 Zn at 2.58 Å and 3 Ca at 2.93 Å [ZnN₄ tetrahedron]. N has 4 Zn (3 at 2.07 and 1 at 2.24 Å) and 3 Ca at 2.53 Å. The shortest Ca–Ca distance is 3.44 Å.", "Formation energy: −0.546 eV per atom, from fcc Ca (space group Fm-3m), hcp Zn (space group P6_3/mmc) and N₂ molecules.", "Magnetism: no moments.", "r²SCAN had relaxed the crystal to 12.25 Å³ per atom.", "Band gap (r²SCANh): 1.81 eV, direct, at Γ. On this structure r²SCAN's gap is 1.15 eV, and direct."]}, "run_times": {"this_calculation": ["r²SCAN single point, 4 runs (5 atoms): from 3 s (144 k-points) to 5 s (847 k-points) on 4 vCPUs (AMD EPYC), summing to 17 s.", "r²SCAN relaxation (5 atoms, 196 k-points, 5 steps): 7 s on 4 vCPUs (AMD EPYC).", "r²SCANh relaxation (5 atoms, 144 k-points, 4 steps): 9 s on 16 vCPUs (AMD EPYC).", "r²SCAN single point with band energies, 2 runs (5 atoms, 196 k-points): 4 s (bands at 3 k-points) and 7 s (bands at 131 k-points) on 4 vCPUs (Intel Xeon).", "r²SCANh single point (5 atoms, 288 k-points): 8 s on 16 vCPUs (Intel Xeon).", "Together these used 6.9 vCPU-minutes."]}}